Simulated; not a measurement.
{"formula": "ScHf2Co3", "space_group": "P-3m1", "property": "Bader charges", "method": {"name": "r²SCAN, with Bader's analysis of the density", "program": "our DFT code", "known_error": "In our tests on over 100 crystals, our DFT code's and VASP's mean charges of an element differed by 0.01 e in the median, and by about 0.3 e at most, in perchlorates, where our DFT code's match a calculation with all the electrons."}, "notes": ["Sites are numbered by element in the order of the structure's list, and are given only where an element's atoms differ by 0.05 e or more.", "A Bader charge is not an oxidation state: in a salt it's usually smaller, and in an alloy it also counts how the atoms share the space.", "Our own script averages the atoms' charges, and gives any maximum of the density on a bond between two like atoms of a non-metal or metalloid to those atoms.", "Electrons between the atoms, as in an electride, count as an atom's unless the density has a maximum there.", "The values leave out spin–orbit coupling.", "The remaining notes are on the crystal's structure and ground state.", "r²SCAN puts the magnetic metals Cr, Fe and Co too low in energy beside many of their compounds, so one that has been made can seem unstable, most of all where that element is among its competing phases.", "r²SCAN can give a metal moments that are too large, or that the real one lacks, and can choose the wrong order."], "structure": {"cell": {"a": 4.464, "c": 10.936}, "sites": [["Sc", "2d", "1/3", "2/3", 0.1652], ["Hf", "1a", 0, 0, 0], ["Hf", "1b", 0, 0, 0.5], ["Hf", "2d", "1/3", "2/3", 0.6696], ["Co", "2c", 0, 0, 0.2528], ["Co", "2d", "1/3", "2/3", 0.4199], ["Co", "2d", "1/3", "2/3", 0.917]], "relaxed_in": "r²SCAN", "starting_structure": "a calculated one from the Alexandria database"}, "values": {"mean_charges_e": {"Sc": 1.49, "Hf": 1.35, "Co": -1.39}, "charges_of_unlike_sites_e": {"Hf1": 1.3, "Hf2": 1.39, "Hf3": 1.35, "Co1": -1.42, "Co2": -1.34, "Co3": -1.42}, "mean_basin_volumes_Å3": {"Sc": 10.3, "Hf": 14.4, "Co": 18.4}}, "ground_state": {"method": "r²SCAN", "program": "our DFT code", "energy_above_hull_meV_per_atom": 3, "magnetic_order": "ferromagnetic"}, "run_times": {"this_property": ["Our DFT code, r²SCAN single point with Bader charges (12 atoms, 605 k-points, spin-polarised): 58 s on 16 vCPUs (Intel Xeon)."]}}